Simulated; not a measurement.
{"formula": "Sr2CdWO6", "space_group": "P2_1/c", "property": "relaxed structure and formation energy", "method": {"name": "r²SCAN", "program": "dft", "known_error": "On oxides and halides in our tests, it missed measured formation enthalpies by 0.07 eV per atom and volumes by 1% on average. Its competing phases and elements may have used one too. Put on one zero, their energies agreed within 0.13 meV per atom in nine of ten, but about one magnetic run in fifty ended in another state."}, "notes": ["A learned potential took the relaxation's first steps, and DFT finished it. No distortion of lower symmetry was looked for, except any that an order of spins or orbitals brings, so the crystal may be unstable against one.", "The values with spin–orbit coupling rest on a further run, with no atom moved. All the others leave it out.", "The hull is built from a list of measured and predicted phases of these elements, in the same method. Most of those were relaxed by a learned potential and then loosely by DFT, which in a few left the potential's cell as it was.", "In our tests the cohesive energies of 22 transition metals missed by 0.4 eV per atom on average, and a compound carries its elements' errors in proportion.", "A label such as O1 counts that element's sites, in the structure's order.", "The formation energy is relative to fcc Sr (ferromagnetic in r²SCAN, unlike the real metal; the moments lower that metal by about 8 meV per Sr atom), hcp Cd, bcc W and O₂ molecules.", "In a wide-gap oxide of Ti, V, Nb, Ta, Mo or W, the gap in r²SCAN is typically 0 to 15% below the measured edge of absorption, by our tests.", "With spin–orbit coupling a gap in r²SCAN is usually too narrow, so it needn't be nearer the real one than the gap without."], "structure": {"cell": {"a": 5.734, "b": 5.853, "c": 9.958, "beta": 125.19}, "sites": [["Sr", "4e", 0.2394, 0.0436, 0.7486], ["Cd", "2a", 0, 0, 0], ["W", "2d", 0.5, 0, 0.5], ["O", "4e", 0.1907, 0.187, 0.4609], ["O", "4e", 0.2702, 0.7314, 0.4531], ["O", "4e", 0.3536, 0.0266, 0.2718]], "relaxed_in": "r²SCAN", "before_relaxation": {"source": "a calculated one from the Materials Project", "space_group": "P2_1/c", "cell": {"a": 5.731, "b": 5.86, "c": 9.953, "beta": 125.15}, "sites": [["Sr", "4e", 0.2388, 0.0445, 0.7484], ["Cd", "2a", 0, 0, 0], ["W", "2d", 0.5, 0, 0.5], ["O", "4e", 0.19, 0.1867, 0.4608], ["O", "4e", 0.2696, 0.7315, 0.4523], ["O", "4e", 0.3545, 0.0276, 0.2718]]}}, "values": {"formation_energy_eV_per_atom": -2.634, "energy_above_hull_meV_per_atom": 0, "cohesive_energy_eV_per_atom": 5.6, "band_gap_eV": 3.66, "gap_is_direct": false, "least_direct_gap_eV": 3.72, "density_g_per_cm3": 6.9, "volume_Å3_per_atom": 13.66, "magnetic_order": "none", "formation_energy_with_spin_orbit_eV_per_atom": -2.628, "band_gap_with_spin_orbit_eV": 3.53, "least_direct_gap_with_spin_orbit_eV": 3.59, "dimensions_of_bonding": 3, "is_polar": false, "nearest_neighbours_Å": {"W–O": 1.92, "Cd–O": 2.27, "Sr–O": 2.49}, "neighbours": {"Sr": "8 O at 2.49 to 2.88 Å [2 more O at 3.31 to 3.38 Å]", "Cd": "6 O (2 at 2.27, 2 at 2.28 and 2 at 2.30 Å) [CdO₆ octahedron]", "W": "6 O (4 at 1.92 and 2 at 1.93 Å) [WO₆ octahedron]", "O1": "1 W at 1.92 Å, 1 Cd at 2.28 Å and 3 Sr (1 at 2.52, 1 at 2.78 and 1 at 2.84 Å)", "O2": "1 W at 1.93 Å, 1 Cd at 2.30 Å and 3 Sr (1 at 2.52, 1 at 2.75 and 1 at 2.88 Å)", "O3": "1 W at 1.92 Å, 1 Cd at 2.27 Å and 2 Sr at 2.49 and 2.58 Å"}, "shortest_distances_of_other_pairs_Å": {"Sr–Cd": 3.35, "Sr–W": 3.37}, "lowest_mixture_of_other_formulas": [{"formula": "Sr2WO5", "space_group": "C2/m", "share_of_atoms": 0.8, "formation_energy_eV_per_atom": -2.97, "structure_is_from": "our own calculations"}, {"formula": "CdO", "space_group": "Fm-3m", "share_of_atoms": 0.2, "formation_energy_eV_per_atom": -1.257, "structure_is_from": "the Materials Project"}], "energy_above_that_mixture_meV_per_atom": -6}, "measured": ["The measured highest Raman-active phonon that isn't an LO mode is 824 cm⁻¹, by Raman scattering (Andrews et al., Dalton Transactions, 2015)."], "notes_on_the_results": {"notes": ["Through its 8 O, Sr shares faces with 1 Cd and 1 W, edges with 4 Sr, 2 Cd and 2 W, and corners with 6 Sr, 1 Cd and 1 W. Through its 6 O, Cd shares faces with 2 Sr, edges with 4 Sr, and corners with 2 Sr and 6 W. Through its 6 O, W shares faces with 2 Sr, edges with 4 Sr, and corners with 2 Sr and 6 Cd.", "Another structure of this formula, one from the Materials Project in space group I4/m, lies 17 meV per atom above the crystal.", "The relaxed crystal is itself among the listed phases, one from the Materials Project, and the Materials Project or the COD lists a sample in its space group.", "No moments survive from a start with parallel spins.", "The band gap is indirect, from the zone-boundary point k = (0.5, 0, −1) to Γ. The least direct gap lies at the zone-boundary point k = (0.5, 0, −1). Here k is in the reciprocal axes of the conventional cell."]}, "run_times": {"relaxation_and_ground_state": ["r²SCAN single point, 2 runs (20 atoms): 11 s (24 k-points) and 24 s (36 k-points, spin-polarised) on 4 vCPUs (AMD EPYC).", "r²SCAN single point (20 atoms, 150 k-points): 10 s on 16 vCPUs (AMD EPYC).", "r²SCAN relaxation (20 atoms, 36 k-points, 4 steps): 8 s on 16 vCPUs (AMD EPYC).", "r²SCAN single point with band energies, 2 runs (20 atoms, 36 k-points): 9 s (bands at 37 k-points) and 14 s (bands at 96 k-points) on 16 vCPUs (AMD EPYC).", "r²SCAN+SOC single point with band energies, 2 runs (20 atoms, 24 k-points): 13 s (with a search for the band edges over many further k-points) and 15 s (bands at 12 k-points) on 16 vCPUs (AMD EPYC).", "Together these used 21 vCPU-minutes."]}}